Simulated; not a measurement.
{"formula": "BaGd2ZnO5", "space_group": "Pnma", "property": "lattice thermal conductivity", "of": {"temperature_K": 600}, "method": {"name": "the phonons' Boltzmann equation with three-phonon, four-phonon and isotope scattering but none by spins, and wave-like tunnelling between branches, on forces from r²SCAN", "program": "The DFT code, phono3py 4.13 and FourPhonon 1.3, with our own scripts for the force constants", "known_error": "In our test of r²SCAN near 300 K on 7 crystals with such strongly damped phonons, it was typically a factor of 1.4 from the measured value, and mostly too low. None of those was a metal or a magnet, or held hydrogen."}, "notes": ["The conductivity is a mean over directions, for the perfect lattice as it is at 0 K, whether or not that survives to this temperature.", "The force constants were fitted to the forces in 40 randomly displaced supercells, with Born charges found by perturbation theory with PBEsol, on the crystal as relaxed in that.", "The forces are those of the antiferromagnetic state that was calculated, at 0 K. Heat that the spins carry is left out, and so is their scattering of phonons. That scattering would lower the lattice's part, above all where the spins are disordered. In our test at 300 K, MnF₂, MnO and MnTe, and NiO and Fe₂O₃ with a U, came out at 0.7 to 1.4 times their measured conductivities, but Cr₂O₃ at 3.4 times.", "The strongest bonds set the cubic forces' share, which says little of a loosely held atom.", "The carriers' medians are weighted by the heat that each mode carries, and that of the free path needn't be the product of the other two. These medians follow whichever modes still carry the heat, so more scattering can raise them.", "Branches are counted from the lowest at each wavevector.", "The phonons' mesh has 147 wavevectors, and a listed mode's share of the heat is that of all its equivalent wavevectors together. The modes nearest Γ also stand for the longer waves that the mesh misses, so their shares, and those of the lowest frequencies, depend on the mesh. The four-phonon rates are sampled at random, so the lifetime and share of a mode that is scattered mostly that way can be far off.", "Tunnelling between branches is in the conductivity, and is left out of the shares of the heat and of the medians.", "An element's sites are numbered in the order in which the structure lists them.", "The heat capacity and the diffusivity too are the vibrations' alone.", "Wavevectors q are in the reciprocal axes of the conventional cell.", "The remaining notes are on the crystal's structure and ground state.", "The gap in r²SCAN is typically 20 to 30% too narrow, by our tests.", "r²SCAN can choose the wrong magnetic order, or give one to a crystal that really has none."], "caution": "Some of these results are doubtful; see the notes after them.", "values": {"conductivity_W_per_m_K": 1.7, "conductivity_by_axis_W_per_m_K": {"a": 1.5, "b": 2.1, "c": 1.6}, "isotopically_pure_conductivity_W_per_m_K": 1.7, "conductivity_in_100_nm_grains_W_per_m_K": 1.6, "conductivity_by_axis_within_one_100_nm_grain_W_per_m_K": {"a": 1.4, "b": 1.9, "c": 1.4}, "frequency_below_which_heat_is_carried_in_100_nm_grains_cm-1": {"50%": 55, "90%": 259}, "percent_of_heat_by_the_lowest_three_branches_in_100_nm_grains": 57, "lattice_thermal_diffusivity_mm2_per_s": 0.63, "isochoric_heat_capacity_MJ_per_m3_K": 2.78, "heat_carriers": {"median_free_path_nm": 15, "median_speed_km_per_s": 2.5, "median_lifetime_ps": 5.0, "percent_of_heat_capacity_that_carries_half_the_heat": 0.46}, "frequency_below_which_heat_is_carried_cm-1": {"50%": 48, "90%": 202}, "percent_of_heat_by_frequency_cm-1": {"0 to 50": 52, "50 to 100": 28, "100 to 150": 8, "150 to 200": 3, "200 to 250": 2, "250 to 300": 2, "300 to 350": 2, "over 350": 4}, "percent_of_heat_by_branch": {"1": 20, "2": 26, "3": 17, "4": 4, "5": 7, "6": 1, "7 to 108": 25}, "modes_that_carry_the_most_heat": [{"branch": 3, "at": "q = (0, 0, 1/7)", "equivalent_wavevectors": 2, "frequency_cm-1": 34, "speed_km_per_s": 5.1, "lifetime_ps": 16, "percent_of_heat": 5.9}, {"branch": 3, "at": "q = (0, 1/7, 0)", "equivalent_wavevectors": 2, "frequency_cm-1": 48, "speed_km_per_s": 5.5, "lifetime_ps": 7.5, "percent_of_heat": 4.6}, {"branch": 3, "at": "q = (0, 1/7, 1/7)", "equivalent_wavevectors": 4, "frequency_cm-1": 55, "speed_km_per_s": 4.7, "lifetime_ps": 5.4, "percent_of_heat": 4.0}, {"branch": 2, "at": "q = (0, 0, 1/7)", "equivalent_wavevectors": 2, "frequency_cm-1": 21, "speed_km_per_s": 3.1, "lifetime_ps": 24, "percent_of_heat": 3.3}, {"branch": 5, "at": "q = (1/3, 0, 1/7)", "equivalent_wavevectors": 4, "frequency_cm-1": 59, "speed_km_per_s": 4.3, "lifetime_ps": 4.6, "percent_of_heat": 3.0}, {"branch": 1, "at": "q = (1/3, 1/7, 1/7)", "equivalent_wavevectors": 8, "frequency_cm-1": 37, "speed_km_per_s": 2.5, "lifetime_ps": 7.0, "percent_of_heat": 2.8}, {"branch": 2, "at": "q = (0, 1/7, 1/7)", "equivalent_wavevectors": 4, "frequency_cm-1": 33, "speed_km_per_s": 2.9, "lifetime_ps": 9.9, "percent_of_heat": 2.8}, {"branch": 2, "at": "q = (1/3, 1/7, 1/7)", "equivalent_wavevectors": 8, "frequency_cm-1": 44, "speed_km_per_s": 2.8, "lifetime_ps": 5.8, "percent_of_heat": 2.7}], "heat_capacity_weighted_anharmonic_linewidth_percent_of_frequency": 7.9, "cubic_forces_at_classical_thermal_displacements_percent_of_harmonic": 21, "four_phonon_percent_of_heat_carrying_phonons_scattering": 19, "tunnelling_percent_of_conductivity": 40}, "structure": {"cell": {"a": 12.468, "b": 5.768, "c": 7.15}, "sites": [["Ba", "4c", 0.0998, 0.25, 0.0764], ["Gd", "4c", 0.2075, 0.25, 0.6189], ["Gd", "4c", 0.4254, 0.25, 0.8987], ["Zn", "4c", 0.3498, 0.25, 0.3087], ["O", "4c", 0.4006, 0.25, 0.5699], ["O", "8d", 0.0654, 0.5049, 0.668], ["O", "8d", 0.2248, 0.0035, 0.3551]], "relaxed_in": "r²SCAN", "starting_structure": "a measured one from the Crystallography Open Database"}, "ground_state": {"method": "r²SCAN", "program": "dft", "energy_above_hull_meV_per_atom": 0, "magnetic_order": "antiferromagnetic", "kind_of_order_is_decided_in_this_method": false}, "notes_on_the_results": {"notes": ["The conductivity would be 15% higher without four-phonon scattering, and unchanged in the relaxation-time approximation.", "Our own correction for the longest sound waves, which phono3py's mesh samples poorly, gives 11% of the conductivity.", "The grains' walls are taken to scatter every phonon. The conductivity in grains includes 0.70 W/(m K) of tunnelling, which was calculated again with the walls' scattering added to the modes' widths. The values by axis within one grain include tunnelling.", "Tunnelling isn't calculated again for the mean values without four-phonon scattering and with one isotope of each element, but is held at 0.70 W/(m K).", "By the fitted force constants, the lowest optical mode at Γ is 51 cm⁻¹, moving the atoms mostly along b, with 50% of its kinetic energy on Gd (43% on Gd1), 23% on O (19% on O3) and 18% on Ba; and the lowest mode of the waves that double the cell, at q = (1/2, 0, 0), is 27 cm⁻¹, moving the atoms mostly along b, with 53% of its kinetic energy on Gd (28% on Gd1 and 25% on Gd2), 21% on Ba, 15% on O and 10% on Zn. Under 40 cm⁻¹ the fit can be off by tens of cm⁻¹, and can hide a weak instability. A mode can be low because its atoms are heavy, so these shares needn't show which atom is held most loosely.", "At 600 K its phonons are strongly damped. Heat then also shifts their frequencies, which is left out, and can change the value by a third or more.", "A separate calculation of its harmonic spectrum, by frozen waves, found no imaginary mode at its own wavevectors.", "The remaining notes are on the crystal's structure and ground state.", "The magnetic order is undecided, since the lowest states are too close to rank with confidence."]}, "run_times": {"this_property": ["Drawing of randomly displaced supercells: 3 s on 4 vCPUs (AMD EPYC).", "r²SCAN single point, 44 runs (spin-polarised): from 27 s (108 atoms, 2 k-points) to 4.2 min (180 atoms, 6 k-points) on 16 vCPUs (AMD EPYC), summing to 55 min.", "PBEsol single point (36 atoms, 16 k-points, spin-polarised): 37 s on 4 vCPUs (AMD EPYC).", "PBEsol single point (36 atoms, 80 k-points, spin-polarised): 45 s on 16 vCPUs (AMD EPYC).", "PBEsol relaxation (36 atoms, 16 k-points, spin-polarised, 6 steps): 27 s on 16 vCPUs (AMD EPYC).", "PBEsol single point with band energies, 4 runs (36 atoms, 80 k-points, spin-polarised): from 44 s (bands at 15 k-points) to 3.9 min (bands at 58 k-points) on 16 vCPUs, summing to 7.1 min.", "PBEsol DFPT permittivity and Born charges with their ground state (36 atoms, 36 k-points, further k-points of its own for the field's response, spin-polarised): 2.6 min on 16 vCPUs (AMD EPYC).", "phono3py and FourPhonon, phonon Boltzmann transport with three-phonon scattering and randomly sampled four-phonon processes, after a fit of force constants to given forces (36 atoms, 147 three-phonon q-points): 8.0 min on 16 vCPUs (AMD EPYC).", "Together these used 20 vCPU-hours."]}}